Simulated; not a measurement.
{"formula": "Y10Mn13C18", "space_group": "I-43m", "property": "Bader charges", "method": {"name": "r²SCAN, with Bader's analysis of the density", "program": "our DFT code", "known_error": "In our tests on over 100 crystals, our DFT code's and VASP's mean charges of an element differed by 0.01 e in the median, and by about 0.3 e at most, in perchlorates, where our DFT code's match a calculation with all the electrons."}, "notes": ["Sites are numbered by element in the order of the structure's list, and are given only where an element's atoms differ by 0.05 e or more.", "A range is over the atoms of one site, which the magnetic order or its distortion makes unlike.", "A Bader charge is not an oxidation state: in a salt it's usually smaller, and in an alloy it also counts how the atoms share the space.", "Our own script averages the atoms' charges, and gives any maximum of the density on a bond between two like atoms of a non-metal or metalloid to those atoms.", "Electrons between the atoms, as in an electride, count as an atom's unless the density has a maximum there.", "The remaining notes are on the crystal's structure and ground state.", "A non-collinear magnetic order, of which none was calculated, may be lower.", "r²SCAN can give a metal moments that are too large, or that the real one lacks, and can choose the wrong order."], "caution": "The crystal's structure or ground state is in some doubt; see the notes after the results.", "structure": {"cell": {"a": 10.17}, "sites": [["Y", "8c", 0.2053, 0.2053, 0.2053], ["Y", "12d", 0.25, 0.5, 0], ["Mn", "2a", 0, 0, 0], ["Mn", "24g", 0.0782, 0.0782, 0.7377], ["C", "12e", 0.4317, 0, 0], ["C", "24g", 0.2428, 0.2428, 0.4613]], "relaxed_in": "r²SCAN", "starting_structure": "a calculated one from the Materials Project"}, "values": {"mean_charges_e": {"Y": 1.86, "Mn": 0.59, "C": -1.45}, "charges_of_unlike_sites_e": {"Mn1": 0.49, "Mn2": {"from": 0.56, "to": 0.63}, "C1": -1.09, "C2": -1.63}, "mean_basin_volumes_Å3": {"Y": 13.4, "Mn": 11.5, "C": 13.5}}, "ground_state": {"method": "r²SCAN", "program": "our DFT code", "energy_above_hull_meV_per_atom": 0, "magnetic_order": "ferrimagnetic", "kind_of_order_is_decided_in_this_method": false}, "notes_on_the_results": {"notes": ["The remaining notes are on the crystal's structure and ground state.", "The magnetic order is undecided, since most of the net moment is that of Mn spins, alone or in chains or layers, on which the other spins' couplings largely cancel, and no order was obtained that differs only in that these alternate.", "In its magnetic order, a distortion shifts atoms by up to 0.06 Å, which is averaged out in the structure that is given."]}, "run_times": {"this_property": ["Our DFT code, r²SCAN single point with Bader charges (41 atoms, 6×6×6 k-mesh, spin-polarised): 6.2 min on 16 vCPUs (AMD EPYC)."]}}